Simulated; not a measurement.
{"formula": "C7H9N3S", "space_group": "P2_1/c", "property": "band gap", "method": {"name": "HSE06, without phonons or spin–orbit coupling, but for the values that name the coupling", "program": "dft", "known_error": "In our tests on crystals of molecules or rare-gas atoms, HSE06's gap was 2 to 4.6 eV narrower than our G₀W₀'s and 3.8 narrower than one measured band gap, though 0.3 above one edge of absorption."}, "notes": ["HSE06's band edges were sought on its k-mesh, at points where the ground state's bands lie at or near their edges, and where its own levels pointed to a narrower gap. So a place that symmetry doesn't fix is usually taken from those bands, and is only rough.", "Coordinates of k are in the reciprocal axes of the conventional cell."], "values": {"band_gap_eV": 4.34, "gap_type": "indirect", "valence_top_at": "near k = (0, 0.33, 0)", "conduction_bottom_at": "near k = (0.26, 0, 0.32)", "least_direct_gap_eV": 4.4, "least_direct_gap_at": "near k = (0.26, 0, 0.21)", "band_gap_with_spin_orbit_eV": 4.34}, "structure": {"cell": {"a": 11.67, "b": 5.447, "c": 12.202, "beta": 89.13}, "sites": [["C", "4e", 0.0772, 0.1099, 0.1686], ["C", "4e", 0.0849, 0.2153, 0.5855], ["C", "4e", 0.1396, 0.138, 0.2638], ["C", "4e", 0.1548, 0.0108, 0.5985], ["C", "4e", 0.2102, 0.1575, 0.776], ["C", "4e", 0.2174, 0.5187, 0.1936], ["C", "4e", 0.3529, 0.2304, 0.4132], ["H", "4e", 0.0226, 0.5495, 0.6603], ["H", "4e", 0.0371, 0.2388, 0.5107], ["H", "4e", 0.1336, 0.0028, 0.3288], ["H", "4e", 0.163, 0.6262, 0.0343], ["H", "4e", 0.2725, 0.6764, 0.2048], ["H", "4e", 0.2654, 0.5432, 0.4131], ["H", "4e", 0.3284, 0.0576, 0.1419], ["H", "4e", 0.4186, 0.6242, 0.5783], ["H", "4e", 0.4576, 0.1876, 0.545], ["N", "4e", 0.2713, 0.1211, 0.8737], ["N", "4e", 0.3539, 0.5024, 0.5662], ["N", "4e", 0.3991, 0.1993, 0.0082], ["S", "4e", 0.4023, 0.5238, 0.8477]], "relaxed_in": "r²SCAN+rVV10", "starting_structure": "a measured one from the Crystallography Open Database"}, "ground_state": {"method": "r²SCAN+rVV10", "program": "dft", "energy_above_hull_meV_per_atom": 206, "band_gap_eV": 3.46, "magnetic_order": "none"}, "notes_on_the_results": {"notes": ["Spin–orbit coupling doesn't change the gap in r²SCAN on this structure, and so is taken not to change HSE06's."]}, "run_times": {"this_property": ["HSE06 single point with band energies (80 atoms, 8 k-points, bands at 9 k-points): 37 s on 32 vCPUs (Intel Xeon).", "r²SCAN single point, 2 runs (80 atoms): 10 s (12 k-points) and 38 s (60 k-points) on 16 vCPUs (Intel Xeon).", "r²SCAN single point with band energies, 4 runs (80 atoms, 12 k-points): from 22 s (bands at 10 k-points) to 65 s (bands at 47 k-points) on 16 vCPUs (Intel Xeon), summing to 2.9 min.", "r²SCAN+SOC single point with band energies (80 atoms, 12 k-points, with a search for the band edges over many further k-points): 62 s on 16 vCPUs (Intel Xeon).", "Together these used 96 vCPU-minutes.", "Of these, the runs added for a study of the band edges with spin–orbit coupling (methods run: r²SCAN, r²SCAN+SOC) used 76 vCPU-minutes.", "A calculation may also rest on runs that weren't added for it."]}}